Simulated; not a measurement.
{"formula": "AgZnGaS3", "space_group": "Cm", "property": "point defect", "of": {"defect": "Sr on Ag's site"}, "method": {"name": "HSE06 supercell at one k-point, with the atoms held where r²SCAN left them after a search in PBEsol, and corrected for its size", "program": "VASP 6.6.1, with our DFT code for the band gap and the permittivities, and pydefect 0.10.1 for the correction"}, "notes": ["Charges from +1 to −1 were calculated, in a supercell of 48 atoms whose images lie 9.5 Å apart. There, at one mean-value k-point, away from Γ, VASP relaxed twelve defect structures with PBEsol, and then, with r²SCAN, the best at each charge that the defect held. A relaxation stops, often at its first step in the second functional, once it is predicted to gain under 4 meV more in the first or 8 meV in the second, and that gain is counted. One that runs out of steps may have up to 50 meV left. The size correction (after Kumagai and Oba) uses a static permittivity of 8.6 to 9.4 by axis.", "Only the nearest neighbours are listed, so longer bonds may be left out.", "A shallow level's depth isn't the hybrid's own, since the model takes its mass and permittivity from the study in r²SCAN.", "The remaining notes are on the crystal's structure and ground state.", "r²SCAN puts Cu's and Ag's filled d levels too high, so such a compound's gap is typically 0.6 to 1.1 eV too narrow, and can close."], "structure": {"cell": {"a": 12.933, "b": 3.798, "c": 5.666, "beta": 115.86}, "sites": [["Ag", "2a", 0, 0, 0], ["Zn", "2a", 0.3326, 0, 0.3155], ["Ga", "2a", 0.6638, 0, 0.6643], ["S", "2a", 0.1777, 0, 0.4378], ["S", "2a", 0.4986, 0, 0.6981], ["S", "2a", 0.8182, 0, 0.0662]], "relaxed_in": "r²SCAN", "starting_structure": "a calculated one, made by putting other elements into a structure from the Materials Project or the Crystallography Open Database and relaxing it with the learned potential PET-OMat"}, "values": {"host_band_gap_eV": 1.93, "stable_charges": [1, 0], "transition_levels": [{"charges": "+1/0", "above_valence_band_eV": 1.9, "below_conduction_band_eV": 0.03, "kind": "shallow donor"}]}, "ground_state": {"method": "r²SCAN", "program": "our DFT code", "energy_above_hull_meV_per_atom": 22, "magnetic_order": "none"}, "notes_on_the_results": {"notes": ["VASP then ran HSE06 on two of the defect's structures and on the perfect cell, with the atoms held. Those are the states that were stable in r²SCAN or might become so, and the hybrid hasn't tested any other charge. The valence-band top is the perfect cell's highest level, moved by r²SCAN's step from its k-point to the true top, and the gap of 1.9 eV is HSE06's by our DFT code.", "As the Fermi level rises through the gap, the defect's charge goes from +1 to 0. (+1/0) is shallow: no deeper state of its electron was found, and a hydrogen-like model with a calculated band mass of 0.2 free-electron masses binds it by roughly 0.034 eV. No negative state was found to be stable in the gap.", "Counting from the valence-band top, the study from r²SCAN's energies, in the same gap, has (+1/0) shallow, about 0.034 eV from the conduction-band bottom by a hydrogen-like model.", "At a charge of +1, it has 4 S at 2.76 to 2.80 Å, where Ag had 4 S at 2.55 Å."], "on_the_method": {"known_error": "Twenty donors' levels were 0.13 eV from measured ones on average, but the eight deeper than 0.1 eV were 0.3 off and the worst 1.2."}}, "run_times": {"this_property": ["Our DFT code, r²SCAN single point (6 atoms, 64 k-points): 4 s on 4 vCPUs (AMD EPYC 9R45).", "Our DFT code, HSE06 single point with band energies (6 atoms, 135 k-points, bands at 1 k-point): 69 s on 16 vCPUs (Intel Xeon).", "Our DFT code, r²SCAN single point with band energies (6 atoms, 135 k-points, bands at 4 k-points): 13 s on 4 vCPUs (Intel Xeon).", "Our DFT code, r²SCAN DFPT Γ-point phonons, permittivity and Born charges with their ground state (6 atoms, 200 k-points, 1,372-point k-mesh for the density and further k-points of its own for the field's response): 49 s on 16 vCPUs (AMD EPYC).", "pydefect, finite-size charge corrections, 15 runs: 1 to 3 s each on 4 vCPUs (AMD EPYC), summing to 29 s.", "Its runs, timed or not, include those on the perfect crystal, and the semilocal search for the defect's structures."]}}